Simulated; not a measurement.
{"formula": "Zr2Au3Ga", "space_group": "Pmm2", "property": "relaxed structure and formation energy", "method": {"name": "r²SCAN", "program": "our DFT code", "known_error": "On alloys and other crystals with few anions or none in our tests, it missed measured formation enthalpies by 0.05 eV per atom and volumes by 1.5% on average. Its competing phases and elements may have used any of our builds. Put on one zero, their energies agreed within 0.13 meV per atom in nine of ten, but about one magnetic run in fifty ended in another state."}, "notes": ["A learned potential took the relaxation's first steps, and DFT finished it. No distortion of lower symmetry was looked for, except any that an order of spins or orbitals brings, so the crystal may be unstable against one.", "The values with spin–orbit coupling rest on a further run, with no atom moved. All the others leave it out. In our tests on six compounds, our DFT code and VASP differed by 0.01 eV per atom on average in the coupling's effect on the formation energy.", "The hull is built from a list of measured and predicted phases of these elements, in the same method. Most of those were relaxed by a learned potential and then loosely by DFT, which in a few left the potential's cell as it was.", "In our tests the cohesive energies of 22 transition metals missed by 0.4 eV per atom on average, and a compound carries its elements' errors in proportion.", "The states at the Fermi level are averaged over about 0.1 eV.", "A label such as Zr1 counts that element's sites, in the structure's order.", "The formation energy is relative to ω-Zr (lower in r²SCAN than its usual form), fcc Au and α-Ga.", "Our list of phases has no other structure of this formula, so none was compared."], "structure": {"cell": {"a": 3.002, "b": 4.592, "c": 7.987}, "sites": [["Zr", "1a", 0, 0, 0], ["Zr", "1b", 0, 0.5, 0.4852], ["Au", "1c", 0.5, 0, 0.3311], ["Au", "1c", 0.5, 0, 0.6726], ["Au", "1d", 0.5, 0.5, 0.1461], ["Ga", "1d", 0.5, 0.5, 0.821]], "relaxed_in": "r²SCAN", "before_relaxation": {"source": "a calculated one from the Alexandria database", "space_group": "Pmm2", "cell": {"a": 2.996, "b": 4.649, "c": 8.074}, "sites": [["Zr", "1a", 0, 0, 0], ["Zr", "1b", 0, 0.5, 0.4855], ["Au", "1c", 0.5, 0, 0.3305], ["Au", "1c", 0.5, 0, 0.6725], ["Au", "1d", 0.5, 0.5, 0.1463], ["Ga", "1d", 0.5, 0.5, 0.8207]]}}, "values": {"formation_energy_eV_per_atom": -0.605, "energy_above_hull_meV_per_atom": 54, "cohesive_energy_eV_per_atom": 4.69, "band_gap_eV": 0.0, "states_at_fermi_level_per_eV_per_atom": 0.54, "unenhanced_sommerfeld_coefficient_mJ_per_K2_per_mol_of_atoms": 1.27, "density_g_per_cm3": 12.71, "volume_Å3_per_atom": 18.35, "magnetic_order": "none", "formation_energy_with_spin_orbit_eV_per_atom": -0.639, "band_gap_with_spin_orbit_eV": 0.0, "states_at_fermi_level_with_spin_orbit_per_eV_per_atom": 0.52, "dimensions_of_bonding": 3, "is_polar": true, "nearest_neighbours_Å": {"Au–Ga": 2.58, "Au–Au": 2.73, "Zr–Au": 2.98, "Zr–Zr": 3.0}, "neighbours": {"Zr1": "8 Au (4 at 2.98, 2 at 3.02 and 2 at 3.04 Å), 2 Zr at 3.00 Å and 4 Ga at 3.09 Å", "Zr2": "2 Zr at 3.00 Å, 10 Au (4 at 3.01, 2 at 3.10 and 4 at 3.12 Å) and 2 Ga at 3.07 Å", "Au1": "5 Au (3 at 2.73 and 2 at 3.00 Å) and 6 Zr (4 at 3.01 and 2 at 3.04 Å)", "Au2": "2 Ga at 2.58 Å, 3 Au (1 at 2.73 and 2 at 3.00 Å) and 6 Zr (2 at 3.02 and 4 at 3.12 Å)", "Au3": "1 Ga at 2.60 Å, 4 Au (2 at 2.73 and 2 at 3.00 Å) and 6 Zr (4 at 2.98 and 2 at 3.10 Å)", "Ga": "3 Au (2 at 2.58 and 1 at 2.60 Å), 2 Ga at 3.00 Å and 6 Zr (2 at 3.07 and 4 at 3.09 Å)"}, "lowest_mixture_of_other_formulas": [{"formula": "ZrAu2", "space_group": "I4/mmm", "share_of_atoms": 0.5, "formation_energy_eV_per_atom": -0.637, "structure_is_from": "the Materials Project"}, {"formula": "ZrAuGa", "space_group": "P-6m2", "share_of_atoms": 0.5, "formation_energy_eV_per_atom": -0.68, "structure_is_from": "the Materials Project"}], "energy_above_that_mixture_meV_per_atom": 54}, "notes_on_the_results": {"notes": ["No lower state came from starting with parallel or opposed spins. The first, coarse run had moments, which died in the relaxation."]}, "run_times": {"relaxation_and_ground_state": ["The learned potential PET-MAD, first guess at the structure, which DFT may not use (6 atoms): 10 s on 4 vCPUs (AMD EPYC).", "Our DFT code, r²SCAN single point, 13 runs: from 14 s (6 atoms, 288 k-points, light settings) to 2.5 min (12 atoms, 168 k-points, spin-polarised, light settings) on 4 vCPUs (Intel Xeon), summing to 11 min.", "Our DFT code, r²SCAN relaxation, 2 runs (6 atoms, 324 k-points, spin-polarised, 6 steps): 21 to 26 s each on 16 vCPUs (Intel Xeon).", "Our DFT code, r²SCAN single point with band energies (6 atoms, 392 k-points, bands at 332 k-points): 15 s on 16 vCPUs (Intel Xeon).", "Our DFT code, r²SCAN single point with density of states (6 atoms, 216 k-points, 1,728-point k-mesh for the density of states): 26 s on 4 vCPUs (Intel Xeon).", "Our DFT code, r²SCAN+SOC single point with density of states (6 atoms, 216 k-points, 1,728-point k-mesh for the density of states): 47 s on 16 vCPUs (Intel Xeon).", "Together these used 75 vCPU-minutes."]}}